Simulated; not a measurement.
{"formula": "ZnSnP4O12", "space_group": "C2/c", "property": "Bader charges", "method": {"name": "r²SCAN, with Bader's analysis of the density", "program": "our DFT code", "known_error": "In our tests on over 100 crystals, our DFT code's and VASP's mean charges of an element differed by 0.01 e in the median, and by about 0.3 e at most, in perchlorates, where our DFT code's match a calculation with all the electrons."}, "notes": ["Sites are numbered by element in the order of the structure's list, and are given only where an element's atoms differ by 0.05 e or more.", "A Bader charge is not an oxidation state: in a salt it's usually smaller, and in an alloy it also counts how the atoms share the space.", "Our own script averages the atoms' charges, and gives any maximum of the density on a bond between two like atoms of a non-metal or metalloid to those atoms.", "The values leave out spin–orbit coupling.", "The remaining notes are on the crystal's structure and ground state.", "The gap in r²SCAN is typically 20 to 30% too narrow, by our tests."], "values": {"mean_charges_e": {"Zn": 1.53, "Sn": 1.62, "P": 3.88, "O": -1.55}, "charges_of_unlike_sites_e": {"O1": -1.53, "O2": -1.51, "O3": -1.62, "O4": -1.61, "O5": -1.53, "O6": -1.54}, "mean_basin_volumes_Å3": {"Zn": 9.0, "Sn": 18.0, "P": 3.0, "O": 16.5}}, "structure": {"cell": {"a": 12.446, "b": 8.534, "c": 10.664, "beta": 119.88}, "sites": [["Zn", "4e", 0, 0.5152, 0.25], ["Sn", "4c", 0.25, 0.25, 0], ["P", "8f", 0.0089, 0.2466, 0.4845], ["P", "8f", 0.1879, 0.003, 0.6822], ["O", "8f", 0.0221, 0.2941, 0.9013], ["O", "8f", 0.047, 0.3664, 0.4145], ["O", "8f", 0.1102, 0.1579, 0.1408], ["O", "8f", 0.1098, 0.1097, 0.5422], ["O", "8f", 0.1935, 0.4643, 0.8154], ["O", "8f", 0.1912, 0.0677, 0.8121]], "relaxed_in": "r²SCAN", "starting_structure": "a calculated one from the Materials Project"}, "ground_state": {"method": "r²SCAN", "program": "our DFT code", "energy_above_hull_meV_per_atom": 82, "magnetic_order": "none"}, "notes_on_the_results": {"notes": ["The basins leave out 4% of the cell, where the density is under 0.001 electrons per bohr³."]}, "run_times": {"this_property": ["Our DFT code, r²SCAN single point with Bader charges (36 atoms, 84 k-points): 24 s on 16 vCPUs (AMD EPYC)."]}}